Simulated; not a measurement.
{"formula": "Sr2Co(SeO3)2Cl2", "space_group": "P2_1/c", "property": "dielectric response", "method": {"name": "r²SCAN+U (U = 2.3 eV on Co) finite displacements for the vibrations and the Born charges, by forces and Berry phases, and HSE06 perturbation theory for the electronic permittivity, at 0 K, in its magnetic order", "program": "dft", "known_error": "In our tests of this method on magnetic insulators in which HSE06 gave a value, most of them with a U, the electronic permittivity was typically 5% from the measured one (12 crystals, whose mean errors reached 10%), and the static one typically 7% (15, many measured at room temperature, whose mean errors reached 21%)."}, "notes": ["Perturbation theory here doesn't take r²SCAN with spin, so the electronic permittivity is HSE06's, on the same structure.", "The indices and the reflectance, at normal incidence, hold well below the gap and above the vibrations, and the polarisability is by Clausius and Mossotti's relation. A single permittivity is a mean over directions, and the single index and the reflectance follow from the mean electronic permittivity. The principal indices are listed lowest first, and the birefringence is their spread.", "Tensors have x along a and y in the plane of a and b, and a Born tensor is that of the atom at its site's listed position, with a row for each direction of the field. An element's sites are numbered in the structure's order.", "The listed frequencies are harmonic, at Γ and transverse, with each degenerate set given once. Stability away from Γ wasn't calculated.", "The remaining notes are on the crystal's structure and ground state.", "In our tests on oxides, the gap in r²SCAN with a U missed measured ones by 0.5 eV on average, and was about as often too wide as too narrow.", "r²SCAN+U can choose the wrong magnetic order, or give one to a crystal that really has none."], "structure": {"cell": {"a": 5.371, "b": 6.45, "c": 13.211, "beta": 111.27}, "sites": [["Sr", "4e", 0.2817, 0.201, 0.7666], ["Co", "2a", 0, 0, 0], ["Se", "4e", 0.42, 0.7383, 0.9252], ["Cl", "4e", 0.064, 0.6709, 0.107], ["O", "4e", 0.1261, 0.6235, 0.3794], ["O", "4e", 0.3795, 0.573, 0.8227], ["O", "4e", 0.3838, 0.0785, 0.106]], "relaxed_in": "r²SCAN+U (U = 2.3 eV on Co)", "starting_structure": "a calculated one from the Materials Project"}, "values": {"static_permittivity": 10.7, "electronic_permittivity": 3.27, "ionic_permittivity": 7.44, "refractive_index": 1.81, "principal_refractive_indices": [1.749, 1.832, 1.839], "birefringence": 0.09, "reflectance_below_the_gap": 0.083, "electronic_polarisability_Å3_per_formula_unit": 21.9, "static_permittivity_tensor": [[12.8, 0, 1.9], [0, 10.1, 0], [1.9, 0, 9.24]], "electronic_permittivity_tensor": [[3.38, 0, -0.01], [0, 3.36, 0], [-0.01, 0, 3.06]], "born_charges_e": [{"site": "Sr", "mean": 2.67, "tensor": [[2.59, -0.14, -0.01], [0.02, 2.69, -0.01], [-0.08, 0.19, 2.72]]}, {"site": "Co", "mean": 2.34, "tensor": [[2.66, -0.03, -0.17], [0.1, 2.31, 0.32], [0, 0.01, 2.05]]}, {"site": "Se", "mean": 2.56, "tensor": [[3.06, -0.06, 0.05], [-0.08, 2.87, 0.4], [0.01, 0.41, 1.75]]}, {"site": "Cl", "mean": -1.24, "tensor": [[-1.22, 0.01, 0.01], [0.01, -1.33, 0.41], [0.01, 0.29, -1.17]]}, {"site": "O1", "mean": -1.74, "tensor": [[-2.33, -0.74, -0.37], [-0.46, -1.5, -0.07], [0.07, 0.1, -1.37]]}, {"site": "O2", "mean": -1.7, "tensor": [[-1.31, 0.07, 0.26], [0.15, -2.11, -1.06], [0.23, -0.46, -1.67]]}, {"site": "O3", "mean": -1.72, "tensor": [[-2.11, -0.72, 0.14], [-0.56, -1.77, 0.2], [-0.24, -0.17, -1.28]]}], "infrared_active_frequencies_cm-1": [64, 68, 75, 80, 93, 104, 108, 117, 131, 133, 137, 142, 162, 162, 177, 180, 190, 194, 195, 199, 200, 215, 215, 250, 254, 269, 270, 393, 407, 419, 421, 496, 521, 673, 675, 730, 744, 831, 842], "permittivity_that_each_adds": [0.16, 0.67, 0.42, 1.92, 0.07, 0.4, 0.09, 0.0, 0.33, 0.12, 0.03, 0.02, 0.3, 0.5, 0.08, 0.09, 0.03, 0.02, 0.47, 0.16, 0.06, 0.23, 0.0, 0.01, 0.1, 0.32, 0.1, 0.03, 0.06, 0.01, 0.02, 0.13, 0.02, 0.01, 0.22, 0.14, 0.01, 0.04, 0.02], "other_optical_frequencies_cm-1": [59, 64, 78, 83, 93, 96, 101, 101, 117, 123, 132, 142, 147, 158, 165, 177, 185, 196, 196, 200, 219, 233, 263, 266, 396, 396, 399, 411, 501, 512, 661, 664, 743, 758, 834, 839], "highest_polar_longitudinal_frequency_cm-1": 855}, "ground_state": {"method": "r²SCAN+U", "program": "dft", "energy_above_hull_meV_per_atom": 0, "magnetic_order": "antiferromagnetic"}, "notes_on_the_results": {"notes": ["Of the 7.44 that the ions add to the mean permittivity, 1.92 comes from the vibration at 80 cm⁻¹ (kinetic energy 33% Sr, 33% Cl, 16% O and 10% Se) and 0.67 from that at 68 cm⁻¹ (35% Se, 19% O, 16% Cl, 16% Sr and 13% Co). The lowest vibration that adds 0.1 or more is at 64 cm⁻¹ (33% Se, 19% Cl, 18% O, 17% Sr and 12% Co), and adds 0.16. The polar vibrations' mean frequency, weighted by what each adds and taken over inverse squares, is 102 cm⁻¹.", "The lowest optical vibration's kinetic energy is 70% Sr, 17% Se and 11% O, and the highest one's 87% O and 13% Se.", "The structure's symmetry forbids piezoelectricity.", "For comparison, the crystal was relaxed again and calculated wholly in PBEsol, with a U of 3.32 eV on Co. Its volume there is 2.2% smaller. Its gap on the k-mesh is then 3.00 eV. That gives a mean electronic permittivity of 3.75 and a static one of 12.3, with the lowest vibration at 57 cm⁻¹. That relaxation, and any run in PBEsol with phonons or Berry phases, count in this record's times, but not in its values."]}, "run_times": {"this_property": ["r²SCAN+U finite-difference Γ-point phonons with their ground state (52 atoms, 12 k-points, spin-polarised): 53 min on 16 vCPUs (Intel Xeon).", "r²SCAN+U single point with Berry-phase polarisation, 40 runs (52 atoms, 24 k-points, spin-polarised): 45 s to 5.2 min each on 16 vCPUs, summing to 90 min.", "HSE06 single point (52 atoms, 9 k-points, spin-polarised): 62 min on 16 vCPUs (Intel Xeon).", "HSE06 DFPT permittivity and Born charges with their ground state (52 atoms, 9 k-points, further k-points of its own for the field's response, spin-polarised): 27 min on 32 vCPUs (Intel Xeon).", "PBEsol+U single point, 3 runs (52 atoms, spin-polarised): from 17 s (12 k-points) to 48 s (50 k-points) on 16 vCPUs (Intel Xeon), summing to 89 s.", "PBEsol+U search for the lowest filling of the orbitals (52 atoms, 9 k-points, spin-polarised, light settings): 7.1 min on 16 vCPUs (Intel Xeon).", "PBEsol+U relaxation (52 atoms, 12 k-points, spin-polarised, 7 steps): 33 s on 16 vCPUs (Intel Xeon).", "PBEsol+U single point with band energies, 2 runs (52 atoms, 50 k-points, spin-polarised): 82 s (bands at 25 k-points) and 2.6 min (bands at 47 k-points) on 16 vCPUs (Intel Xeon).", "PBEsol+U DFPT Γ-point phonons, permittivity and Born charges with their ground state (52 atoms, 12 k-points, 16-point k-mesh for the field's response in a reduced basis, spin-polarised): 6.2 h on 16 vCPUs (Intel Xeon).", "Together these used 171 vCPU-hours."]}}